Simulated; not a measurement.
{"formula": "Mg2(SeO3)F2", "space_group": "Pnma", "property": "point defect", "of": {"defect": "O on F's site"}, "method": {"name": "HSE06 supercell at one k-point, with the atoms held where r²SCAN left them after a search in PBEsol, and corrected for its size", "program": "VASP 6.6.1, with our DFT code for the band gap and the permittivities, and pydefect 0.10.1 for the correction"}, "notes": ["Charges from +1 to −1 were calculated, in a supercell of 128 atoms whose images lie 12.4 Å apart. There, at one mean-value k-point, away from Γ, VASP relaxed ten defect structures with PBEsol, and then, with r²SCAN, the best at each charge that the defect held. A relaxation stops, often at its first step in the second functional, once it is predicted to gain under 4 meV more in the first or 8 meV in the second, and that gain is counted. One that runs out of steps may have up to 50 meV left. The size correction (after Kumagai and Oba) uses a static permittivity of 5.6 to 7.3 by axis.", "Only the nearest neighbours are listed, so longer bonds may be left out.", "The remaining notes are on the crystal's structure and ground state.", "The gap in r²SCAN is typically 20 to 30% too narrow, by our tests."], "caution": "Some of these results are doubtful; see the notes after them.", "values": {"host_band_gap_eV": 6.81, "stable_charges": [1, 0, -1], "transition_levels": [{"charges": "+1/0", "above_valence_band_eV": 1.88, "below_conduction_band_eV": 4.93}, {"charges": "0/-1", "above_valence_band_eV": 2.63, "below_conduction_band_eV": 4.17}]}, "structure": {"cell": {"a": 7.156, "b": 10.107, "c": 5.193}, "sites": [["Mg", "8d", 0.0938, 0.0629, 0.2469], ["Se", "4c", 0.3193, 0.25, 0.8477], ["O", "4c", 0.163, 0.25, 0.1027], ["O", "8d", 0.0407, 0.621, 0.4273], ["F", "8d", 0.159, 0.5417, 0.9251]], "relaxed_in": "r²SCAN", "starting_structure": "a guess, made by putting other elements into another crystal's structure, and relaxing or resizing it with learned potentials"}, "ground_state": {"method": "r²SCAN", "program": "our DFT code", "energy_above_hull_meV_per_atom": 0, "magnetic_order": "none"}, "notes_on_the_results": {"notes": ["VASP then ran HSE06 on three of the defect's structures and on the perfect cell, with the atoms held. Those are the states that were stable in r²SCAN or might become so, and the hybrid hasn't tested any other charge. The valence-band top is the perfect cell's highest level, moved by r²SCAN's step from its k-point to the true top, and the gap of 6.8 eV is HSE06's by our DFT code.", "As the Fermi level rises through the gap, the defect's charge goes from +1 to 0, then −1. (+1/0) lies 1.88 eV above the valence-band top and 4.93 eV below the conduction-band bottom. (0/−1) lies 2.63 eV above the valence-band top and 4.17 eV below the conduction-band bottom.", "Counting from the valence-band top, the study from r²SCAN's energies, in the same gap, has (+1/0) at 1.66 eV; (0/−1) at 2.59 eV.", "At a charge of −1, it has 3 Mg at 1.90 to 1.92 Å, where F had 3 Mg at 2.02 Å. At a charge of 0, with one unpaired electron and 90% of the atoms' spin on one O, it has 3 Mg at 2.03 to 2.06 Å, where F had 3 Mg at 2.02 Å. At a charge of +1, it has 1 Se at 1.62 Å, where F had 3 Mg at 2.02 Å (of which 3 Mg are now 2.59 to 3.13 Å away), and lies 1.7 Å off the site.", "At a charge of +1, HSE06 leaves a force of 0.9 eV/Å, net of any in the perfect cell, on an atom, so that state might gain up to some tenths of an eV by relaxing.", "HSE06 often makes so wide a gap too narrow, by a few tenths of an eV or, in the widest, by over 2 eV, so levels may lie further from one edge or both than is given, and one just inside the true gap may be missed."], "on_the_method": {"known_error": "This sort of defect wasn't checked systematically, but donors' levels deeper than 0.1 eV were 0.3 eV from measured ones on average, and anion vacancies' 0.5 eV."}}, "run_times": {"this_property": ["Our DFT code, r²SCAN single point (32 atoms, 36 k-points): 8 s on 4 vCPUs (AMD EPYC).", "Our DFT code, HSE06 single point with band energies (32 atoms, 18 k-points, bands at 4 k-points): 2.4 min on 16 vCPUs (Intel Xeon).", "Our DFT code, r²SCAN single point with band energies (32 atoms, 64 k-points, bands at 4 k-points): 14 s on 16 vCPUs (Intel Xeon).", "Our DFT code, r²SCAN DFPT Γ-point phonons, permittivity and Born charges with their ground state (32 atoms, 36 k-points, further k-points of its own for the field's response): 78 s on 16 vCPUs (AMD EPYC).", "pydefect, finite-size charge corrections, 11 runs: 2 to 4 s each on 4 vCPUs (AMD EPYC), summing to 30 s.", "Its runs, timed or not, include those on the perfect crystal, and the semilocal search for the defect's structures."]}}